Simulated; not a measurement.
{"series": "Crystals of Zr with 2 ligands bound by 1 N, 2 ligands bound by 1 N and 1 O", "what_changes": "the ligands, or the crystal's form", "about": "These values are gathered from the members' own records, and the series may have further members that aren't given here. A pair of members is compared in the methods that have both. The methods disagree on it if two put it in opposite orders, each by more than any stated margin, and it's otherwise too close to tell if one is within that margin. Signs are counted likewise. A percentage is null where the mean size is within the margin. Agreement between methods doesn't show that they're right.", "quantities": [{"quantity": "the static energy of sublimation, in kJ/mol", "methods_and_checks": ["Plane-wave PAW DFT in VASP 6.6.1, at 520 eV, without spin–orbit coupling. rev-vdW-DF2 relaxed the crystal, with its cell and in its starting symmetry unless a mode at Γ proved clearly unstable, and the free molecule. r²SCAN-D4, r²SCAN+rVV10 and, in all but the dearest crystals, PBE0-D4 are single points on those structures. The compound is taken to stay this crystal and to evaporate whole: melting, other crystal forms, the loss of a ligand and decomposition weren't calculated, so a value doesn't show that it can be sublimed. In a check against measurements, rev-vdW-DF2 met our marks for enthalpies and temperatures, but missed our mark for changes between like compounds. They're mostly halides, carbonyls, cyclopentadienyls and β-diketonates, with no amide or alkoxide. Some vibrations, single points and gases' shapes were redone after its first scores. On 69 measured crystals the enthalpy's mean error was 13% in rev-vdW-DF2, 13% in r²SCAN-D4, 19% in r²SCAN+rVV10 and 11% in PBE0-D4, with biases of +8%, +3%, +17% and +3%. Part of that is the measurements', as two of one compound differ by 13% on average, in the 39 that have several. In rev-vdW-DF2 the change between 92 like pairs was off by 14 kJ/mol (81% of its mean size), with the right sign in 40 of the 53 changes of 10 kJ/mol or more. On 29, the kelvins at which a measured pressure is reached were off by 8%, 12%, 8% and 12%, in that order of methods, and the pressures by a mean 1.0, 1.6, 1.0 and 1.7 powers of ten. For the 16 metal-organics, hypothetical packings included, log10 of the calculated pressure over the measured one averaged +1.2, +1.9, +0.1 and +2.4, and 9 M(acac)3's entropies of sublimation were 12 to 20% too high, which r²SCAN+rVV10's high enthalpies offset. Hypothetical packings were off by 24% in 25 enthalpies and 15% in 6 temperatures, in rev-vdW-DF2. The worst temperature, ZrBr4's, was off by -44%."], "members": [{"member": "Zr(C6H6NO)2(NMe2)2 (C6H6NO is Cc1cccc([O-])n1; NMe2 is C[N-]C) in P-1, hypothetical, packed as its analogue in COD 7035135", "rev-vdW-DF2": 132.3, "r²SCAN-D4": 122.4, "r²SCAN+rVV10": 139.9, "PBE0-D4": 116.6}, {"member": "Zr(C6H10NO)2(NEt2)2 (C6H10NO is CN=C(C)C=C(C)[O-]; NEt2 is CC[N-]CC) in C2/c, COD 4312383", "rev-vdW-DF2": 134.1, "r²SCAN-D4": 119.4, "r²SCAN+rVV10": 139.6, "PBE0-D4": 110.9}, {"member": "Zr(C8H14NO2)2(NEt2)2 (C8H14NO2 is COCCN=C(C)C=C(C)[O-]; NEt2 is CC[N-]CC) in P2_1/c, COD 7028785", "rev-vdW-DF2": 158.6, "r²SCAN-D4": 138.3, "r²SCAN+rVV10": 165.9, "PBE0-D4": 125.5}, {"member": "Zr(C9H16NO2)2(NEt2)2 (C9H16NO2 is COCCCN=C(C)C=C(C)[O-]; NEt2 is CC[N-]CC) in C2/c, COD 7028786", "rev-vdW-DF2": 160.4, "r²SCAN-D4": 141.9, "r²SCAN+rVV10": 169.1, "PBE0-D4": 129.7}], "agreement": {"margin": 2.0, "all methods": {"on_each_member's_sign": {"agree": 4, "disagree": 0}, "on_each_pair's_order": {"agree": 4, "disagree": 0, "too_close_to_tell": 2}}, "r²SCAN-D4 against rev-vdW-DF2": {"on_each_member's_sign": {"agree": 4, "disagree": 0}, "on_each_pair's_order": {"agree": 4, "disagree": 0, "too_close_to_tell": 2}, "mean_difference": -15.8, "mean_absolute_difference_as_percent_of_the_mean_size": 10.8, "mean_absolute_difference_in_changes_between_members_as_percent_of_their_mean_size": 32.2}, "r²SCAN+rVV10 against rev-vdW-DF2": {"on_each_member's_sign": {"agree": 4, "disagree": 0}, "on_each_pair's_order": {"agree": 4, "disagree": 0, "too_close_to_tell": 2}, "mean_difference": 7.27, "mean_absolute_difference_as_percent_of_the_mean_size": 5.0, "mean_absolute_difference_in_changes_between_members_as_percent_of_their_mean_size": 9.1}, "PBE0-D4 against rev-vdW-DF2": {"on_each_member's_sign": {"agree": 4, "disagree": 0}, "on_each_pair's_order": {"agree": 4, "disagree": 0, "too_close_to_tell": 2}, "mean_difference": -25.7, "mean_absolute_difference_as_percent_of_the_mean_size": 17.5, "mean_absolute_difference_in_changes_between_members_as_percent_of_their_mean_size": 54.9}}}]}